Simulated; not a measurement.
{"formula": "Na2PtH4", "space_group": "I4/mmm", "property": "lattice thermal conductivity", "of": {"temperature_K": 600}, "method": {"name": "the phonons' Boltzmann equation with three-phonon, four-phonon and isotope scattering, and wave-like tunnelling between branches, on forces from r²SCAN", "program": "The DFT code, phono3py 4.13 and FourPhonon 1.3, with our own scripts for the force constants", "known_error": "In our tests near 300 K, some in PBEsol, crystals that were too anharmonic for this method or had imaginary modes came out at 0.3 to 4 times the measured value."}, "notes": ["Wavevectors q are in the reciprocal axes of the conventional cell.", "The values leave out spin–orbit coupling.", "The remaining notes are on the crystal's structure and ground state.", "The gap in r²SCAN is typically 20 to 30% too narrow, by our tests.", "With spin–orbit coupling a gap in r²SCAN is usually too narrow, so it needn't be nearer the real one than the gap without."], "caution": "Some of these results are doubtful; see the notes after them.", "structure": {"cell": {"a": 5.209, "c": 6.627}, "sites": [["Na", "4d", 0, 0.5, 0.25], ["Pt", "2a", 0, 0, 0], ["H", "8h", 0.2231, 0.2231, 0]], "relaxed_in": "r²SCAN", "starting_structure": "a measured one, of the deuterated compound, from the Crystallography Open Database"}, "values": {"conductivity_W_per_m_K": null}, "ground_state": {"method": "r²SCAN", "program": "dft", "energy_above_hull_meV_per_atom": 0, "magnetic_order": "none"}, "notes_on_the_results": {"notes": ["The conductivity isn't settled, since in displacements as large as thermal motion's at 600 K the cubic forces are 31.8% of the harmonic ones, and we trust force constants of the lattice at rest only up to 30%. The fitted force constants give no imaginary phonon.", "The calculation gives its phonons a mean width of 25.1% of their frequencies, counting none as over 100%, which is too wide for the method, whose limit is 8%. That width may be the method's error, since the crystal has stiff bonds, with phonons up to 2106 cm⁻¹, and where such bonds swing, as in a molecular ion, this method can overstate four-phonon scattering. Without four-phonon scattering, whose calculated rates are unsure once they are so high, the mean width would be 5.8%. The solution itself came to 2.13 W/(m K), as a mean over directions. That and the figures below may be far off, and count as no values. In our tests, crystals that were too anharmonic mostly came out at 0.4 to 0.9 times their measured conductivities, but CuI at 4 times. The force constants were fitted to the forces in 98 randomly displaced supercells, with Born charges found by perturbation theory with r²SCAN.", "By direction, the solution came to 2.62 W/(m K) in the plane of a and b, and 1.15 along c.", "The heat capacity is 2.46 MJ/(m³ K). In displacements as large as classical thermal motion's, the cubic forces are 32% of the harmonic ones. The strongest bonds set that figure, which says little of a loosely held atom. Over all the modes, most of which carry little heat, the phonons' widths are on average 25.1% of their frequencies, and would be 5.8% without four-phonon scattering. Four-phonon collisions make 20% of the scattering of those that carry the heat.", "Half of the heat is carried by phonons below 46 cm⁻¹, and nine tenths below 141, in a spectrum that reaches 2106 and whose widest gap runs from 920 to 1702. Half is carried by free paths of over 7.5 nm, in modes that hold 2.1% of the heat capacity. Half is carried by phonons that are faster than 1.7 km/s, and half by those that live longer than 4.4 ps. These medians follow whichever modes still carry the heat, so more scattering can raise them. Those figures are of the mean over directions. In the worst one, half of the heat is carried by modes that hold 1.6% of the heat capacity, and the carriers' velocities have a median component that way of 1.2 km/s, and their lifetimes a median of 3.4 ps. In the best, those are 1.2%, 1.4 km/s and 4.7 ps.", "By frequency, in steps of 20 cm⁻¹ from zero, the shares of the heat are 8, 30, 34, 13, 1, 0, 3, 5 and 2%, with 4% above 180. By branch, counted from the lowest at each wavevector, the first 6 carry 23, 31, 32, 1, 2 and 4%, and the other 15 together 7%.", "These are the 8 modes with the largest shares of the heat on this mesh of 1,694 wavevectors, each with its number of equivalent wavevectors, its frequency, speed and lifetime, and their joint share: branch 3 at q = (1/11, 0, 0), ×4, 20 cm⁻¹, 3.4 km/s, 34 ps, 5.3%; branch 2 at q = (1/11, 0, 1/7), ×8, 19 cm⁻¹, 2.0 km/s, 27 ps, 3.0%; branch 3 at q = (1/11, 1/11, 0), ×4, 25 cm⁻¹, 3.0 km/s, 28 ps, 2.9%; branch 3 at q = (2/11, 1/11, 0), ×8, 41 cm⁻¹, 2.9 km/s, 14 ps, 2.3%; branch 3 at q = (1/11, 0, 1/7), ×8, 28 cm⁻¹, 3.0 km/s, 6.1 ps, 1.5%; branch 3 at q = (2/11, 1/11, 1/7), ×16, 44 cm⁻¹, 2.7 km/s, 4.8 ps, 1.4%; branch 1 at q = (1/11, 1/11, 1/7), ×8, 21 cm⁻¹, 1.9 km/s, 16 ps, 1.3%; branch 3 at q = (2/11, 0, 0), ×4, 39 cm⁻¹, 3.0 km/s, 13 ps, 1.3%. The modes nearest Γ also stand for the longer waves that the mesh misses, so their shares, and those of the lowest frequencies, depend on the mesh. The four-phonon rates are sampled at random, so the lifetime and share of a mode that is scattered mostly that way can be far off.", "It would be 29% higher without four-phonon scattering, the same with one isotope of each element, and 1% lower by relaxation times, which treat every collision as resisting the flow. Tunnelling between modes gives 37% of it, or 0.79 W/(m K), which is left out of the shares of the heat above. Our own correction for the longest sound waves, which phono3py's mesh samples poorly, gives 5% of the conductivity. In grains of 100 nm, whose walls scatter every phonon, it is 1.94 W/(m K), or 91% as much. Of the heat in those grains, tunnelling aside, half is carried below 49 cm⁻¹ and nine tenths below 146, and the lowest three branches carry 84%. With the bulk crystal's tunnelling, the conductivity within such a grain is 2.38 W/(m K) along a, 2.38 along b and 1.05 along c. Tunnelling isn't calculated again for the mean values without four-phonon scattering, with one isotope of each element and in grains, but is held at 0.79 W/(m K).", "By the fitted force constants, the lowest optical mode at Γ is 141 cm⁻¹, moving the atoms mostly perpendicular to c, with 81% of its kinetic energy on Na and 19% on Pt; and the lowest mode of the waves that double the cell, at q = (1/2, 0, 1/2), is 42 cm⁻¹, moving the atoms mostly perpendicular to c, with 89% of its kinetic energy on Pt.", "At 600 K its phonons are strongly damped. Heat then also shifts their frequencies, which is left out, and can change the value by a third or more. The widths and the four-phonon share may be too high, and the conductivity too low, since the crystal has stiff bonds, with phonons up to 2106 cm⁻¹, and where such bonds swing, as in a molecular ion, this method can overstate four-phonon scattering. Hydrogen's zero-point motion is large, and its effect on the force constants is left out. In our test, r²SCAN gave LiH 1.5 times its measured conductivity, and NaH 3 times a pressed pellet's.", "A separate calculation of its harmonic spectrum, by frozen waves, found no imaginary mode at its own wavevectors."]}, "run_times": {"this_property": ["Drawing of randomly displaced supercells: 1 s on 4 vCPUs (Intel Xeon).", "r²SCAN single point, 96 runs: from 8 s (21 atoms, 24 k-points) to 20 s (35 atoms, 16 k-points) on 4 vCPUs (AMD EPYC), summing to 21 min.", "r²SCAN single point, 6 runs: from 7 s (28 atoms, 32 k-points) to 12 s (35 atoms, 45 k-points) on 16 vCPUs (AMD EPYC), summing to 55 s.", "r²SCAN DFPT permittivity and Born charges with their ground state (7 atoms, 192 k-points, further k-points of its own for the field's response): 14 s on 4 vCPUs (AMD EPYC).", "phono3py and FourPhonon, phonon Boltzmann transport with three-phonon scattering and randomly sampled four-phonon processes, after a fit of force constants to given forces (7 atoms, 1,694 three-phonon q-points): 4.2 min on 16 vCPUs (AMD EPYC).", "Together these used 2.8 vCPU-hours."]}}